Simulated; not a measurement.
{"formula": "Mg3Ga4Al4", "space_group": "Immm", "property": "Bader charges", "method": {"name": "r²SCAN, with Bader's analysis of the density", "program": "our DFT code", "known_error": "In our tests on over 100 crystals, our DFT code's and VASP's mean charges of an element differed by 0.01 e in the median, and by about 0.3 e at most, in perchlorates, where our DFT code's match a calculation with all the electrons."}, "notes": ["Sites are numbered by element in the order of the structure's list, and are given only where an element's atoms differ by 0.05 e or more.", "A Bader charge is not an oxidation state: in a salt it's usually smaller, and in an alloy it also counts how the atoms share the space.", "Our own script averages the atoms' charges, and gives any maximum of the density on a bond between two like atoms of a non-metal or metalloid to those atoms.", "Electrons between the atoms, as in an electride, count as an atom's unless the density has a maximum there."], "values": {"mean_charges_e": {"Mg": 1.53, "Ga": -2.25, "Al": 1.1}, "charges_of_unlike_sites_e": {"Ga1": -1.98, "Ga2": -2.51}, "mean_basin_volumes_Å3": {"Mg": 7.4, "Ga": 32.6, "Al": 12.8}}, "structure": {"cell": {"a": 4.014, "b": 7.471, "c": 13.614}, "sites": [["Mg", "2a", 0, 0, 0], ["Mg", "4j", 0.5, 0, 0.3842], ["Ga", "4h", 0, 0.1817, 0.5], ["Ga", "4i", 0, 0, 0.2224], ["Al", "8l", 0, 0.3006, 0.3263]], "relaxed_in": "r²SCAN", "starting_structure": "a calculated one from the Alexandria database"}, "ground_state": {"method": "r²SCAN", "program": "our DFT code", "energy_above_hull_meV_per_atom": 74, "magnetic_order": "none"}, "run_times": {"this_property": ["Our DFT code, r²SCAN single point with Bader charges (11 atoms, 480 k-points): 34 s on 4 vCPUs (AMD EPYC)."]}}